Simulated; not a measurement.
{"formula": "FeP3O9", "space_group": "Cc", "property": "relaxed structure and formation energy", "method": {"name": "r²SCAN+U (U = 2.5 eV on Fe)", "program": "dft", "known_error": "On oxides and halides with a U in our tests, it missed measured formation enthalpies by 0.03 eV per atom and volumes by 1% on average. Its competing phases and elements may have used any of our builds. Put on one zero, their energies agreed within 0.13 meV per atom in nine of ten, but about one magnetic run in fifty ended in another state."}, "notes": ["A learned potential took the relaxation's first steps, and DFT finished it. No distortion of lower symmetry was looked for, except any that an order of spins or orbitals brings, so the crystal may be unstable against one.", "The hull is built from a list of measured and predicted phases of these elements, in the same method. Most of those were relaxed by a learned potential and then loosely by DFT, which in a few left the potential's cell as it was.", "The energies of the metals with a U, and of O₂, F₂ and Cl₂, each have a shift that is fitted to measured formation enthalpies.", "A label such as Fe1 counts that element's sites, in the structure's order.", "The formation energy is relative to Fe's fitted energy, black P (measured enthalpies usually start from red P or else from white P, which lies higher) and O₂'s fitted energy.", "Our list of phases has no other structure of this formula, so none was compared.", "In our tests on oxides, the gap in r²SCAN with a U missed measured ones by 0.5 eV on average, and was about as often too wide as too narrow.", "r²SCAN+U can choose the wrong magnetic order, or give one to a crystal that really has none."], "values": {"formation_energy_eV_per_atom": -2.302, "energy_above_hull_meV_per_atom": 0, "band_gap_eV": 3.1, "gap_is_direct": true, "least_direct_gap_eV": 3.1, "density_g_per_cm3": 3.05, "volume_Å3_per_atom": 12.26, "magnetic_order": "antiferromagnetic", "kind_of_order_is_decided_in_this_method": true, "net_moment_μB_per_formula_unit": 0.0, "dimensions_of_bonding": 3, "is_polar": true, "nearest_neighbours_Å": {"P–O": 1.48, "Fe–O": 1.97}, "neighbours": {"Fe1, Fe2 and Fe3": "6 O at 1.97 to 2.03 Å [FeO₆ octahedron, angles 84 to 96°]", "P1, P2, P3, P4, P5, P6, P7, P8 and P9": "4 O at 1.48 to 1.60 Å", "O1, O2, O3, O4, O5, O6, O7, O8, O9, O19, O20, O21, O22, O23, O24, O25, O26 and O27": "1 P at 1.48 to 1.50 Å and 1 Fe at 1.97 to 2.03 Å (P–O–Fe 133 to 156°)", "O10, O11, O12, O13, O14, O15, O16, O17 and O18": "2 P at 1.58 to 1.60 Å (137 to 147° apart)"}, "lowest_mixture_of_other_formulas": [{"formula": "Fe4(P2O7)3", "space_group": "P2_1/c", "share_of_atoms": 0.596, "formation_energy_eV_per_atom": -2.243, "structure_is_from": "the Materials Project"}, {"formula": "P2O5", "space_group": "Pnma", "share_of_atoms": 0.404, "formation_energy_eV_per_atom": -2.224, "structure_is_from": "the Materials Project"}], "energy_above_that_mixture_meV_per_atom": -67}, "measured": ["Measured at an unlisted temperature: a = 13.148 Å, b = 19.076 Å, c = 9.410 Å and β = 127.00° (Elbouaanani et al., Journal of Solid State Chemistry 148, 455, 1999; COD 1520966). The relaxed volume is 1.5% larger. In the measured cell, the relaxed fractional coordinates put every atom within 0.09 Å of its measured place.", "Measured on Fe(PO3)3 (amorphous): density 2.8 g/cm³ (melt-quenched glass).", "Measured: volume 12.08 Å³/atom (diffraction)."], "structure": {"cell": {"a": 13.205, "b": 19.171, "c": 9.456, "beta": 126.96}, "sites": [["Fe", "4a", 0, 0.0786, 0], ["Fe", "4a", 0.0022, 0.4108, 0.0027], ["Fe", "4a", 0.4811, 0.2564, 0.9662], ["P", "4a", 0.1295, 0.1949, 0.3043], ["P", "4a", 0.131, 0.1365, 0.8134], ["P", "4a", 0.1442, 0.4728, 0.8358], ["P", "4a", 0.2245, 0.3552, 0.708], ["P", "4a", 0.2522, 0.3136, 0.256], ["P", "4a", 0.266, 0.0206, 0.7769], ["P", "4a", 0.3479, 0.1379, 0.6556], ["P", "4a", 0.352, 0.1989, 0.1529], ["P", "4a", 0.3627, 0.469, 0.6765], ["O", "4a", 0.0184, 0.2132, 0.3006], ["O", "4a", 0.0314, 0.1084, 0.8261], ["O", "4a", 0.0477, 0.4644, 0.8683], ["O", "4a", 0.0883, 0.1688, 0.6427], ["O", "4a", 0.1004, 0.1622, 0.1405], ["O", "4a", 0.1265, 0.4691, 0.2187], ["O", "4a", 0.1294, 0.3073, 0.565], ["O", "4a", 0.1329, 0.3365, 0.0843], ["O", "4a", 0.1511, 0.0141, 0.1232], ["O", "4a", 0.1523, 0.401, 0.761], ["O", "4a", 0.2168, 0.1435, 0.4647], ["O", "4a", 0.2163, 0.1912, 0.9675], ["O", "4a", 0.2209, 0.26, 0.3548], ["O", "4a", 0.232, 0.0772, 0.8652], ["O", "4a", 0.2622, 0.4079, 0.6158], ["O", "4a", 0.2813, 0.4763, 0.021], ["O", "4a", 0.3329, 0.0625, 0.709], ["O", "4a", 0.3348, 0.2712, 0.2159], ["O", "4a", 0.3383, 0.3672, 0.3875], ["O", "4a", 0.3399, 0.3254, 0.8723], ["O", "4a", 0.3546, 0.1903, 0.7773], ["O", "4a", 0.3654, 0.0225, 0.4297], ["O", "4a", 0.3743, 0.1428, 0.2775], ["O", "4a", 0.3958, 0.5013, 0.3451], ["O", "4a", 0.4514, 0.21, 0.1268], ["O", "4a", 0.4544, 0.1377, 0.6417], ["O", "4a", 0.4718, 0.4462, 0.6792]], "relaxed_in": "r²SCAN+U (U = 2.5 eV on Fe)", "before_relaxation": {"source": "a measured one from the Crystallography Open Database", "space_group": "Cc", "cell": {"a": 13.148, "b": 19.076, "c": 9.41, "beta": 127}, "sites": [["Fe", "4a", 0, 0.0784, 0], ["Fe", "4a", 0.0038, 0.411, 0.0023], ["Fe", "4a", 0.4811, 0.2557, 0.966], ["P", "4a", 0.1325, 0.1952, 0.3043], ["P", "4a", 0.1333, 0.1354, 0.8121], ["P", "4a", 0.1466, 0.4737, 0.836], ["P", "4a", 0.2259, 0.3541, 0.707], ["P", "4a", 0.2537, 0.3135, 0.2539], ["P", "4a", 0.2676, 0.0209, 0.776], ["P", "4a", 0.3507, 0.1367, 0.6552], ["P", "4a", 0.3551, 0.1983, 0.1527], ["P", "4a", 0.3671, 0.4694, 0.6777], ["O", "4a", 0.0206, 0.2121, 0.3023], ["O", "4a", 0.0334, 0.1078, 0.829], ["O", "4a", 0.0548, 0.4654, 0.8761], ["O", "4a", 0.0926, 0.1671, 0.6422], ["O", "4a", 0.1014, 0.1649, 0.1399], ["O", "4a", 0.1299, 0.4673, 0.2175], ["O", "4a", 0.1314, 0.3081, 0.5667], ["O", "4a", 0.1343, 0.3383, 0.08], ["O", "4a", 0.1528, 0.016, 0.1211], ["O", "4a", 0.1553, 0.4018, 0.7601], ["O", "4a", 0.2173, 0.1452, 0.4638], ["O", "4a", 0.2176, 0.1896, 0.9707], ["O", "4a", 0.2196, 0.2587, 0.3508], ["O", "4a", 0.2316, 0.0776, 0.8601], ["O", "4a", 0.2691, 0.407, 0.6263], ["O", "4a", 0.2826, 0.4752, 0.0254], ["O", "4a", 0.3331, 0.0614, 0.7014], ["O", "4a", 0.3355, 0.2699, 0.216], ["O", "4a", 0.3391, 0.3682, 0.3845], ["O", "4a", 0.3426, 0.3261, 0.8647], ["O", "4a", 0.356, 0.1879, 0.778], ["O", "4a", 0.3686, 0.023, 0.4319], ["O", "4a", 0.3805, 0.143, 0.2769], ["O", "4a", 0.4005, 0.4985, 0.3482], ["O", "4a", 0.4545, 0.2092, 0.1288], ["O", "4a", 0.4577, 0.1357, 0.642], ["O", "4a", 0.476, 0.4453, 0.6795]]}}, "notes_on_the_results": {"notes": ["Through its 6 O, each Fe shares corners with 6 P. Through its 4 O, each P shares corners with 2 Fe and 2 P (P–O–P 137 to 147°).", "The relaxed crystal is itself among the listed phases, one from the Materials Project, and the Materials Project or the COD lists a sample in its space group.", "Occupations of the d shells' natural orbitals, out of 1 for each spin, with U = 2.5 eV on Fe: Fe1, majority 1.00, 0.99 × 4 and minority 0.22, 0.20, 0.09, 0.08, 0.07; Fe2, majority 0.99 × 5 and minority 0.22, 0.20, 0.09, 0.08, 0.07; Fe3, majority 0.99 × 5 and minority 0.22, 0.20, 0.09, 0.08, 0.07.", "The band gap is direct, at the zone-boundary point k = (0, 0, 0.5). The conduction bands are as low at Γ, to within 0.01 eV. Here k is in the reciprocal axes of the conventional cell."]}, "run_times": {"relaxation_and_ground_state": ["The learned potential PET-OMat, first guess at the structure, which DFT may not use (78 atoms): 19 s on 4 vCPUs (Intel Xeon).", "r²SCAN+U single point, 34 runs: from 20 s (78 atoms, 12 k-points, light settings) to 2.6 min (78 atoms, 45 k-points, spin-polarised) on 16 vCPUs (AMD EPYC), summing to 29 min.", "r²SCAN+U relaxation (78 atoms, 12 k-points, spin-polarised, 7 steps): 99 s on 16 vCPUs (AMD EPYC).", "r²SCAN+U single point with band energies, 2 runs (78 atoms, 45 k-points, spin-polarised): 3.2 min (bands at 16 k-points) and 6.4 min (bands at 78 k-points) on 16 vCPUs (AMD EPYC).", "Together these used 11 vCPU-hours."]}}